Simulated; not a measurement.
{"formula": "Ta5Ge3", "space_group": "I4/mcm", "property": "relaxed structure and ground state", "method": {"name": "vdW-DF3-opt2", "program": "VASP 6.6.1", "in_general": "The crystal is relaxed with density functional theory in VASP, a plane-wave PAW code, using vdW-DF3-opt2, a nonlocal van der Waals functional, with spin. DFT starts from a learned potential's guess (PET-MAD or PET-OMat) where that lies near the starting structure, and from the starting structure too where the guess goes far. A few collinear magnetic orders are tried wherever a moment survives, and the relaxation keeps the starting symmetry unless such an order lowers it. All this is at 0 K, for perfectly ordered crystals, without zero-point energy, spin–orbit coupling or a Hubbard U. VASP gives the energies, forces and stresses, and our own optimiser moves the atoms and the cell, with the stress corrected for the finite cutoff."}, "values": {"volume_Å3_per_atom": 16.49, "density_g_per_cm3": 14.13, "formation_energy_eV_per_atom": -0.368, "band_gap_eV": 0.0, "magnetic_order": "none"}, "structure": {"cell": {"a": 6.628, "c": 12.01}, "sites": [["Ta", "4c", 0, 0, 0], ["Ta", "16l", 0.1601, 0.6601, 0.1545], ["Ge", "4a", 0, 0, 0.25], ["Ge", "8h", 0.3632, 0.8632, 0]], "relaxed_in": "vdW-DF3-opt2", "starting_structure": "a calculated one from the Materials Project", "before_relaxation": {"space_group": "I4/mcm", "cell": {"a": 6.635, "c": 12.017}, "sites": [["Ta", "4c", 0, 0, 0], ["Ta", "16l", 0.1608, 0.6608, 0.1538], ["Ge", "4a", 0, 0, 0.25], ["Ge", "8h", 0.3641, 0.8641, 0]]}}, "notes_on_the_results": {"notes": ["Relaxed Ta₅Ge₃: space group I4/mcm, 16 atoms in the primitive cell, 16.49 Å³ per atom, 14.13 g/cm³", "Neighbours: Ta1 has 6 Ge (4 at 2.57 and 2 at 3.00 Å) and 8 Ta at 3.11 Å. Ta2 has 5 Ge (1 at 2.66, 2 at 2.71 and 2 at 2.74 Å) and 10 Ta (6 at 2.85 to 3.12 and 4 at 3.52 Å). Ge1 has 10 Ta (8 at 2.74 and 2 at 3.00 Å). Ge2 has 1 Ge at 2.56 Å and 8 Ta (2 at 2.57, 2 at 2.66 and 4 at 2.71 Å).", "Formation energy: −0.368 eV per atom, from bcc Ta (space group Im-3m) and Ge (space group Fd-3m).", "Magnetism: no moments. No lower state came from starting with parallel spins.", "Band gap (vdW-DF3-opt2): none, so it is a metal. The density of states at the Fermi level, averaged over about 0.1 eV, is 0.44 per eV per atom."]}, "run_times": {"this_calculation": ["VASP, vdW-DF3-opt2 single point, 4 runs (16 atoms): from 62 s (5×5×5 k-mesh, light settings) to 2.5 min (5×5×5 k-mesh, spin-polarised, light settings) on 32 vCPUs, summing to 6.6 min.", "The learned potential PET-OMat, finite-difference Hessian to precondition DFT's relaxation, 2 runs (16 atoms): 10 to 12 s each on 4 vCPUs (AMD EPYC).", "VASP, vdW-DF3-opt2 relaxation, 2 runs (16 atoms): 5.5 min (75 k-points, 4 steps) and 6.1 min (200 k-points, 3 steps) on 32 vCPUs.", "VASP, vdW-DF3-opt2 single point with band energies (16 atoms, 200 k-points, bands at 61 k-points): 3.7 min on 32 vCPUs (AMD EPYC).", "Together these used 12 vCPU-hours."]}}